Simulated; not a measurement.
{"formula": "La4As2O3S6", "space_group": "Iba2", "property": "band gap", "method": {"name": "HSE06, without phonons or spin–orbit coupling, but for the values that name the coupling", "program": "dft", "known_error": "In our tests on 150 semiconductors to which it gave 1 to 4 eV, HSE06 missed the measured gap by 0.3 eV on average, and was up to about 1 eV too narrow in ionic ones."}, "notes": ["HSE06's band edges were sought on its k-mesh, at points where the ground state's bands lie at or near their edges, and where its own levels pointed to a narrower gap. So a place that symmetry doesn't fix is usually taken from those bands, and is only rough.", "Coordinates of k are in the reciprocal axes of the conventional cell."], "structure": {"cell": {"a": 12.142, "b": 19.193, "c": 5.887}, "sites": [["La", "8c", 0.101, 0.0745, 0.0004], ["La", "8c", 0.1082, 0.2212, 0.5], ["As", "8c", 0.1259, 0.3939, 0.1117], ["O", "4a", 0, 0, 0.2569], ["O", "8c", 0.0004, 0.1559, 0.7553], ["S", "8c", 0.1325, 0.2784, 0.0021], ["S", "8c", 0.1605, 0.3757, 0.48], ["S", "8c", 0.202, 0.0758, 0.4996]], "relaxed_in": "r²SCAN", "starting_structure": "a calculated one from the Materials Project"}, "values": {"band_gap_eV": 2.72, "gap_type": "indirect", "valence_top_at": "Γ", "conduction_bottom_at": "zone-boundary point k = (0, 1, 0)", "least_direct_gap_eV": 2.82, "least_direct_gap_at": "near k = (0, 0.5, 0)", "band_gap_with_spin_orbit_eV": 2.72}, "ground_state": {"method": "r²SCAN", "program": "dft", "energy_above_hull_meV_per_atom": 0, "band_gap_eV": 2.15, "magnetic_order": "none"}, "notes_on_the_results": {"notes": ["Spin–orbit coupling doesn't change the gap in r²SCAN on this structure, and so is taken not to change HSE06's."]}, "run_times": {"this_property": ["HSE06 single point with band energies (30 atoms, 16 k-points, bands at 2 k-points): 53 s on 32 vCPUs (Intel Xeon).", "r²SCAN+SOC single point with band energies (30 atoms, 16 k-points, with a search for the band edges over many further k-points): 4.2 min on 16 vCPUs (AMD EPYC).", "Together these used 95 vCPU-minutes.", "Of these, the runs added for a study of the band edges with spin–orbit coupling (methods run: r²SCAN+SOC) used 67 vCPU-minutes.", "A calculation may also rest on runs that weren't added for it."]}}